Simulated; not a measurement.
{"fragment": "Hf(HCl)(NH2)Cl", "formula": "HfH3NCl2", "face": "HfN(100)", "about": "Part of a network of reactions for the thermal atomic layer deposition of HfN on itself. The slab was cut from the crystal at rev-vdW-DF2's lattice (a = 4.529 Å), and is 6.9 Å thick, with its lowest 50% of atoms held and Hf and N outermost. In rev-vdW-DF2 it had the lowest surface energy of 6 endings with the film's own formula, of 6 low-index faces that aren't polar, each in its smallest cell. In rev-vdW-DF2's tests of this slab with Cl, CO and an adatom, a finer k-mesh than the energies' moved an energy of adsorption by up to 0.02 eV (1.1%), a wider cell (where the site was the same) by 0.01 eV (0.6%), and more held layers by 0.07 eV (3.0%), where the percentages are of those energies' mean size. Its low work function can bring the program's warning of density in the vacuum, but 7.5 Å more vacuum moved the energies of NH₃, NH₂ and Br by at most 0.001 eV (0.1% of their binding). Vibrations are taken on a rigid slab, so by the reduced mass the stretch of a bond to one of its N, other than H's, can be a quarter or more too low.", "method": "Plane-wave PAW DFT. rev-vdW-DF2 made the structures and vibrations, from starts that learned potentials proposed, and r²SCAN+rVV10, optB88-vdW and RPBE are single points on those structures. optB88-vdW is close kin to rev-vdW-DF2, so their agreement shows little, and RPBE has no dispersion, so it binds large fragments too weakly. A star marks what is adsorbed. Each fragment is alone in its cell on a clean face, where a film that grows is crowded and rough. Energies are electronic, with no zero-point energy unless they say so. The slab is Hf40N40, with its lowest 40 atoms held, in a cell of 1.03 nm² by 25 Å, with a dipole correction. Its k-mesh is 2×2 shifted for structures and 3×3 for energies, which are extrapolated from a Gaussian smearing of 0.2 eV. Each energy had a search for lower electronic states. rev-vdW-DF2's also tested for a magnet, and the other methods have spin only where it found one. Free molecules and solids were relaxed in rev-vdW-DF2 too, in cells and meshes of their own, and each method has one cutoff for them and the slab. Atoms count as bonded within 1.22 times the sum of their covalent radii plus 0.1 Å, and hollows of different stacking aren't told apart. Wavenumbers are with the slab held still, so by the reduced mass the stretch of a bond to one of its atoms is too low, by up to about half where that atom is much the lighter.", "search": "The learned potential PET-MAD relaxed 112 starts, which were made by docking it at random sites. It then tried 64 changes to the lowest. Another learned potential relaxed 144 more starts. DFT relaxed 3 of the proposed structures.", "known_errors": ["Against 9 binding energies of H, O and small molecules on Ru, Rh and Ir, derived from measurements, the mean absolute error was 0.33 eV (29% of the mean size) in rev-vdW-DF2, 0.49 (43%) in r²SCAN+rVV10, 0.33 (29%) in optB88-vdW and 0.29 (25%) in RPBE. In rev-vdW-DF2, all of them were too strong. RPBE's error is mostly that of NH₃ and two alkanes, which it binds too weakly or not at all. In rev-vdW-DF2, 7 differences between them of over 0.2 eV (0.61 on average) were 25% off, and 100% had the right sign. So rev-vdW-DF2 missed our pass mark (0.2 eV and 25%, with differences under 50% off and 85% right in sign). Trends between faces are barely tested. No measured case had a halogen, a precursor or a large ligand, or was on Mo or a compound.", "In all 26 whole reactions that were checked against tabulated enthalpies (of metal halides, carbonyls and RuO₄), all four methods put the way from the gaseous precursor to the film too far uphill, by a mean 1.6 to 1.9 eV a molecule (47% to 57% of the mean size). Their spread doesn't show this error, and how it's shared among the steps is unknown.", "A random 75 early fragments were searched again, about three times as hard and from another seed. In rev-vdW-DF2 that found a state over 0.1 eV lower (3% of a mean formation energy) in 6 of them, by at most 0.8 eV. The larger ones among them had had about 50 to 65 starts on PET-MAD, where later ones have 112."], "first_starts_that_became_something_else_on_PET-MAD": {"Hf(NH2)Cl2* + H*": 65, "HfH(NH2)Cl2*": 16, "Hf(NH3)Cl2*": 8, "HfH(NH2)Cl* + Cl*": 2, "others": 2}, "formation_energy_eV": {"reaction": "Hf(solid) + 2 HCl(g) + NH3(g) → Hf(HCl)(NH2)Cl* + H2(g)", "rev-vdW-DF2": -3.74, "r²SCAN+rVV10": -4.22, "optB88-vdW": -4.03, "RPBE": -2.48, "range": "1.74 eV, 48% of their mean size (0.48 eV without RPBE)", "signs": "agree"}, "in_rev-vdW-DF2": {"bonded": "Hf to 4 Hf and 1 N; Cl to 1 Hf; N to 1 Hf", "bonds_to_the_slab_Å": {"Hf1–N(s)": [2.09], "Hf1–Hf(s)": [3.11, 3.12, 3.13, 3.14], "Cl4–Hf(s)": [2.69], "N5–Hf(s)": [2.29]}, "own_bonds_Å": {"Hf1–Cl2": 2.87, "Cl2–H3": 1.31, "Hf1–Cl4": 2.53, "Hf1–N5": 2.17, "N5–H6": 1.03, "N5–H7": 1.03}, "bader_charge_e": -0.28, "bader_charges_e": {"Hf1": 1.15, "Cl2": -0.34, "H3": 0.32, "Cl4": -0.76, "N5": -1.33, "H6": 0.33, "H7": 0.34}, "work_function_eV": {"clean": 2.87, "with_it": 2.66}, "d_band_centre_of_the_bonded_atoms_when_clean_eV": 1.44, "largest_move_of_a_slab_atom_Å": 0.13, "wavenumbers_cm-1": "19 54 67 84 87 106 133 158 166 229 244 309 351 447 472 607 629 1453 2651 3303 3387", "poses_and_their_eV_above_it_on_the_structures_mesh": [["Hf to 4 Hf and 1 N; Cl to 1 Hf; N to 1 Hf", 0.0], ["Hf to 4 Hf and 1 N; Cl to 1 Hf; N to 1 Hf", 0.57]], "structure_Å": "Hf1 0.00 0.00 2.06; Cl2 0.01 0.01 4.93; H3 1.17 -0.58 4.83; Cl4 2.20 -1.10 2.63; N5 -1.93 0.96 2.27; H6 -1.95 1.89 2.71; H7 -2.68 0.40 2.70; Hf(s) 1.04 2.07 -0.04; Hf(s) 2.07 -1.04 -0.06; Hf(s) -2.06 1.03 -0.02; Hf(s) -1.04 -2.08 -0.03; N(s) 0.00 0.00 -0.03"}, "doubts": ["Some of these results are doubtful; see the notes after them."], "notes_on_the_results": {"doubts": ["In DFT 1 of its 3 starts didn't stay whole, and the lowest of those became Hf(NH2)Cl2* + H*, so this minimum may be a high and short-lived one, whose energy is no guide to how strongly the face binds it."]}, "run_times": ["a search for a fragment's poses with the learned potential PET-MAD (87 atoms): 442 s on 16 vCPUs (Intel Xeon).", "relaxations with a learned potential, and not DFT (87 atoms): 28 s on one shared H100.", "rev-vdW-DF2 relaxation of a slab, 4 runs (80 to 87 atoms): 41 to 397 s each on 16 vCPUs (AMD EPYC, Intel Xeon).", "rev-vdW-DF2 single point on a slab, with a search for lower electronic states, 3 runs (80 to 87 atoms): 50 to 641 s each on 16 vCPUs (AMD EPYC, Intel Xeon).", "r²SCAN+rVV10 single point on a slab, with a search for lower electronic states, 2 runs (80 to 87 atoms): 185 to 401 s each on 16 vCPUs (AMD EPYC, Intel Xeon).", "optB88-vdW single point on a slab, with a search for lower electronic states, 2 runs (80 to 87 atoms): 68 to 115 s each on 16 vCPUs (AMD EPYC).", "RPBE single point on a slab, with a search for lower electronic states, 2 runs (80 to 87 atoms): 51 to 60 s each on 16 vCPUs (AMD EPYC).", "rev-vdW-DF2 force constants of an adsorbate by finite differences in the DFT code, 2 runs (87 atoms): 405 to 430 s each on 16 vCPUs (AMD EPYC, Intel Xeon)."]}